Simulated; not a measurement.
{"formula": "Mn(PO4)F", "space_group": "P-1", "property": "infrared spectrum", "method": {"name": "r²SCAN+U (U = 1.7 eV on Mn), from the harmonic vibrations at Γ and the Born charges, with those charges from Berry phases, and with the electronic permittivity in HSE06", "program": "dft", "known_error": "In our tests of r²SCAN on 200 measured infrared and Raman lines of 41 crystals, half of the frequencies were within 1.6% and nine in ten within 7%, soft ones worst, but no intensity was compared with a measurement; none of those tests was on a magnet."}, "notes": ["In our tests HSE06's electronic permittivity was 5% below the measured one in MnO, and 7 to 25% below PBEsol+U's in four oxides.", "By symmetry, the optical modes are 18Ag, seen in Raman spectra alone; and 21Au, seen in infrared spectra alone.", "Only a few kinds of bond are examined in naming a mode's motion, so it may also stretch others.", "The lines are at their harmonic, transverse frequencies. Stability away from Γ wasn't calculated. Intensities are areas, averaged over directions and for a mole of the formula as it's written. A relative one has the largest as 100, and is null where symmetry forbids the line. Only the main shares of the kinetic energy are given.", "The remaining notes are on the crystal's structure and ground state.", "In our tests on oxides, the gap in r²SCAN with a U missed measured ones by 0.5 eV on average, and was about as often too wide as too narrow.", "r²SCAN+U can choose the wrong magnetic order, or give one to a crystal that really has none."], "caution": "Some of these results are doubtful; see the notes after them.", "structure": {"cell": {"a": 5.014, "b": 5.062, "c": 7.04, "alpha": 109.58, "beta": 106.96, "gamma": 97.06}, "sites": [["Mn", "1a", 0, 0, 0], ["Mn", "1h", 0.5, 0.5, 0.5], ["P", "2i", 0.0599, 0.3805, 0.7364], ["O", "2i", 0.1458, 0.1658, 0.8395], ["O", "2i", 0.1617, 0.6906, 0.9088], ["O", "2i", 0.2051, 0.3467, 0.569], ["O", "2i", 0.2687, 0.7052, 0.3782], ["F", "2i", 0.3537, 0.183, 0.2323]], "relaxed_in": "r²SCAN+U (U = 1.7 eV on Mn)", "starting_structure": "a calculated one from the Materials Project"}, "values": {"infrared_active_lines": 21, "strongest_line_cm-1": 969, "its_intensity_km_per_mol": 2468, "total_intensity_km_per_mol": 9913, "highest_polar_longitudinal_frequency_cm-1": 1181, "lines": [{"frequency_cm-1": 122, "symmetry": "Ag", "relative_intensity": null, "raman_active": true, "kinetic_energy": "O 76%"}, {"frequency_cm-1": 159, "symmetry": "Au", "relative_intensity": 0, "raman_active": false, "kinetic_energy": "O 63%, Mn 33%", "motion": "turns PO₄ groups"}, {"frequency_cm-1": 161, "symmetry": "Ag", "relative_intensity": null, "raman_active": true, "kinetic_energy": "O 64%, F 21%, P 16%"}, {"frequency_cm-1": 185, "symmetry": "Au", "relative_intensity": 0, "raman_active": false, "kinetic_energy": "O 69%, Mn 25%", "motion": "turns PO₄ groups"}, {"frequency_cm-1": 202, "symmetry": "Ag", "relative_intensity": null, "raman_active": true, "kinetic_energy": "O 88%"}, {"frequency_cm-1": 245, "symmetry": "Ag", "relative_intensity": null, "raman_active": true, "kinetic_energy": "F 47%, O 42%"}, {"frequency_cm-1": 251, "symmetry": "Au", "relative_intensity": 0, "raman_active": false, "kinetic_energy": "F 44%, O 37%, Mn 15%"}, {"frequency_cm-1": 262, "symmetry": "Au", "relative_intensity": 5, "raman_active": false, "kinetic_energy": "Mn 43%, O 40%"}, {"frequency_cm-1": 267, "symmetry": "Au", "relative_intensity": 0, "raman_active": false, "kinetic_energy": "F 57%, O 27%"}, {"frequency_cm-1": 294, "symmetry": "Ag", "relative_intensity": null, "raman_active": true, "kinetic_energy": "O 48%, F 47%"}, {"frequency_cm-1": 312, "symmetry": "Au", "relative_intensity": 3, "raman_active": false, "kinetic_energy": "O 45%, Mn 42%"}, {"frequency_cm-1": 317, "symmetry": "Ag", "relative_intensity": null, "raman_active": true, "kinetic_energy": "O 79%, P 16%"}, {"frequency_cm-1": 331, "symmetry": "Au", "relative_intensity": 14, "raman_active": false, "kinetic_energy": "O 56%, Mn 29%"}, {"frequency_cm-1": 334, "symmetry": "Au", "relative_intensity": 18, "raman_active": false, "kinetic_energy": "Mn 51%, O 42%"}, {"frequency_cm-1": 336, "symmetry": "Ag", "relative_intensity": null, "raman_active": true, "kinetic_energy": "F 52%, O 42%"}, {"frequency_cm-1": 362, "symmetry": "Ag", "relative_intensity": null, "raman_active": true, "kinetic_energy": "O 70%, P 23%", "motion": "shifts PO₄ groups"}, {"frequency_cm-1": 376, "symmetry": "Au", "relative_intensity": 25, "raman_active": false, "kinetic_energy": "O 51%, Mn 32%"}, {"frequency_cm-1": 395, "symmetry": "Au", "relative_intensity": 7, "raman_active": false, "kinetic_energy": "O 71%, Mn 17%", "motion": "bends PO₄ groups"}, {"frequency_cm-1": 406, "symmetry": "Ag", "relative_intensity": null, "raman_active": true, "kinetic_energy": "O 94%", "motion": "bends PO₄ groups"}, {"frequency_cm-1": 451, "symmetry": "Au", "relative_intensity": 9, "raman_active": false, "kinetic_energy": "O 41%, Mn 37%"}, {"frequency_cm-1": 462, "symmetry": "Au", "relative_intensity": 22, "raman_active": false, "kinetic_energy": "F 73%", "motion": "stretches Mn–F"}, {"frequency_cm-1": 471, "symmetry": "Ag", "relative_intensity": null, "raman_active": true, "kinetic_energy": "O 86%", "motion": "bends PO₄ groups"}, {"frequency_cm-1": 482, "symmetry": "Au", "relative_intensity": 2, "raman_active": false, "kinetic_energy": "Mn 59%, F 23%", "motion": "stretches Mn–F"}, {"frequency_cm-1": 517, "symmetry": "Ag", "relative_intensity": null, "raman_active": true, "kinetic_energy": "F 94%", "motion": "stretches Mn–F"}, {"frequency_cm-1": 525, "symmetry": "Au", "relative_intensity": 18, "raman_active": false, "kinetic_energy": "O 64%, Mn 31%", "motion": "stretches Mn–O"}, {"frequency_cm-1": 556, "symmetry": "Ag", "relative_intensity": null, "raman_active": true, "kinetic_energy": "O 74%, P 24%", "motion": "bends PO₄ groups"}, {"frequency_cm-1": 578, "symmetry": "Ag", "relative_intensity": null, "raman_active": true, "kinetic_energy": "O 69%, P 30%", "motion": "bends PO₄ groups"}, {"frequency_cm-1": 581, "symmetry": "Au", "relative_intensity": 7, "raman_active": false, "kinetic_energy": "O 55%, P 23%, Mn 21%", "motion": "bends PO₄ groups"}, {"frequency_cm-1": 599, "symmetry": "Ag", "relative_intensity": null, "raman_active": true, "kinetic_energy": "O 70%, P 28%", "motion": "bends PO₄ groups"}, {"frequency_cm-1": 623, "symmetry": "Au", "relative_intensity": 1, "raman_active": false, "kinetic_energy": "O 55%, P 24%, Mn 21%", "motion": "bends PO₄ groups"}, {"frequency_cm-1": 656, "symmetry": "Au", "relative_intensity": 1, "raman_active": false, "kinetic_energy": "O 61%, P 19%, Mn 19%", "motion": "bends PO₄ groups"}, {"frequency_cm-1": 950, "symmetry": "Au", "relative_intensity": 59, "raman_active": false, "kinetic_energy": "O 61%, P 38%", "motion": "stretches P–O antisymmetrically"}, {"frequency_cm-1": 958, "symmetry": "Au", "relative_intensity": 98, "raman_active": false, "kinetic_energy": "O 62%, P 38%", "motion": "stretches P–O antisymmetrically"}, {"frequency_cm-1": 969, "symmetry": "Au", "relative_intensity": 100, "raman_active": false, "kinetic_energy": "O 67%, P 32%", "motion": "stretches P–O antisymmetrically"}, {"frequency_cm-1": 1002, "symmetry": "Ag", "relative_intensity": null, "raman_active": true, "kinetic_energy": "O 80%, P 20%", "motion": "stretches P–O"}, {"frequency_cm-1": 1012, "symmetry": "Ag", "relative_intensity": null, "raman_active": true, "kinetic_energy": "O 65%, P 34%", "motion": "stretches P–O antisymmetrically"}, {"frequency_cm-1": 1034, "symmetry": "Au", "relative_intensity": 9, "raman_active": false, "kinetic_energy": "O 94%", "motion": "stretches P–O"}, {"frequency_cm-1": 1044, "symmetry": "Ag", "relative_intensity": null, "raman_active": true, "kinetic_energy": "O 84%, P 16%", "motion": "stretches P–O"}, {"frequency_cm-1": 1109, "symmetry": "Ag", "relative_intensity": null, "raman_active": true, "kinetic_energy": "O 65%, P 34%", "motion": "stretches P–O antisymmetrically"}]}, "ground_state": {"method": "r²SCAN+U", "program": "dft", "energy_above_hull_meV_per_atom": 31, "magnetic_order": "ferromagnetic"}, "notes_on_the_results": {"notes": ["The second strongest line, at 958 cm⁻¹, is 98% as strong as the strongest, so a small error could make them change places.", "The Born charges, as means over directions and each element's atoms, are 4.83 for Mn, 5.16 for P, −2.18 for O and −1.26 for F. A line's dipole needn't follow from the mean Born charges, since their principal values run from 3.06 to 6.16 for Mn, from −4.98 to −0.94 for O and from −3.09 to −0.33 for F."]}, "run_times": {"this_property": ["r²SCAN+U finite-difference Γ-point phonons with their ground state (14 atoms, 180 k-points, spin-polarised): 6.5 min on 16 vCPUs (AMD EPYC).", "r²SCAN+U single point with Berry-phase polarisation, 43 runs (14 atoms, 384 k-points, spin-polarised): 21 to 41 s each on 16 vCPUs (AMD EPYC), summing to 22 min.", "HSE06 single point (14 atoms, 60 k-points, spin-polarised): 23 s on 16 vCPUs (AMD EPYC).", "HSE06 DFPT permittivity and Born charges with their ground state (14 atoms, 60 k-points, further k-points of its own for the field's response, spin-polarised): 5.5 min on 32 vCPUs (AMD EPYC).", "Together these used 11 vCPU-hours."]}}